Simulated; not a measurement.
{"formula": "La3Rh7Au2", "space_group": "R-3m", "property": "Mössbauer parameters", "of": {"nucleus": "197Au"}, "method": {"name": "r²SCAN", "program": "dft", "known_error": "Those of linear gold(I) were 11 to 38% too small, and those of square-planar gold(III) up to 1.9 mm/s off, most of all where the measured one is near zero."}, "notes": ["Spin–orbit coupling is left out, which can move the gradients at and beside Au. In our tests it moved some heavy elements' by next to nothing, and Bi's in Bi₂Se₃ by over half.", "The line was fitted to shifts from −1.47 to +2.45 mm/s, so one outside that range may be further off."], "structure": {"cell": {"a": 5.406, "c": 26.581}, "sites": [["La", "3a", 0, 0, 0], ["La", "6c", 0, 0, 0.1389], ["Rh", "3b", 0, 0, 0.5], ["Rh", "18h", 0.1652, 0.8348, 0.2478], ["Au", "6c", 0, 0, 0.3336]], "relaxed_in": "r²SCAN", "starting_structure": "a calculated one from the Alexandria database"}, "values": {"sites": {"Au": {"isomer_shift_mm_per_s": null, "quadrupole_splitting_mm_per_s": -3.2, "Vzz_1e21_V_per_m2": -30.2, "asymmetry": 0, "Vzz_axis": "along c"}}}, "ground_state": {"method": "r²SCAN", "program": "dft", "energy_above_hull_meV_per_atom": 0, "magnetic_order": "none"}, "notes_on_the_results": {"notes": ["The parameters are for atoms at rest. Velocities are for the γ ray of 77.3 keV. The splitting has the sign of eQVzz, for the ground level's tabulated quadrupole moment Q of +547 mb (Stone, IAEA, INDC(NDS)-0833, 2021).", "At Au the isomer shift comes out as +4.25 mm/s.", "By Löwdin's projections in the DFT code, Au's d orbitals hold 9.58 electrons, and dxy + dx²−y² − (dxz + dyz)/2 − dz² is +0.05, with z along the axis of Vzz. These counts move charge from anions to cations, so they compare only between sites with like neighbours, and to about 0.03 electron. A positive imbalance makes Vzz more positive, but uneven p orbitals, which aren't counted, often outweigh it.", "The isomer shift is against a source in Pt, from the density at the nucleus by a straight line that is fitted to the measured shifts of 12 sites. It misses those by nearly a fifth of their range, so the shift isn't given as a value."]}, "run_times": {"this_property": ["r²SCAN single point with electric field gradients (12 atoms, 864 k-points): 68 s on 4 vCPUs (Intel Xeon).", "r²SCAN single point with electric field gradients on a coarser k-mesh as a check (12 atoms, 500 k-points): 54 s on 4 vCPUs (Intel Xeon).", "r²SCAN single point (12 atoms, 500 k-points): 42 s on 4 vCPUs (AMD EPYC).", "Together these used 11 vCPU-minutes."]}}